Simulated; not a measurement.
{"material": "amorphous SiO₂/largely crystalline HfO₂ with an oxide layer of 75% Rb and 25% Ga", "family": "dipole layers between amorphous silica and largely crystalline hafnia", "design": {"dopant": "Ga", "codopant": "Rb", "share": 75}, "added_cations_1e14_per_cm2": {"Ga": 1.81, "Rb": 5.44}, "method": "Learned potentials made this structure. NEP89 quenched the two films, and PET-MAD relaxed them, and then, with every mass set to 25 u, melted the middle of the stack at 5000 K, held it at 3200 K for 4.5 ps, cooled it to 1400 K in 9 ps and then to 100 K, and relaxed it. r²SCAN at 500 eV (PAW, Γ point, dipole correction) then relaxed it for up to 12 steps, towards 0.12 eV/Å. Atoms tagged 0 stayed where the potentials put them, and those tagged 2 moved as one body. The undoped stacks' and crystalline oxides' values were calculated beforehand in the DFT code, with the same PAW files. A threshold shift is the vacuum step of a blank, which is the same stack with a layer of HfO₂, less this stack's.", "check_against_measurements": "This method missed its check: for six elements, differences between mean shifts were 0.32 V off, where 0.25 was allowed and predicting no change gives 0.44. That supports a large change's direction, and not its size. The other quantities are unchecked. No measured shift was compared for Ga. No measured shift was compared for Rb.", "limits": "There is no silicon channel, gate metal or fixed charge, and the layer was put at the interface by hand. The potentials have no explicit long-range electrostatics. PET-MAD's energies favour large dipoles more than r²SCAN's do, so it probably exaggerates differences between layers. The slab's free faces can set its gap. The melt's height is fixed by an assumed volume for each oxide, which the added thickness mostly repeats.", "note": "This is one small glass. Its step scatters from glass to glass by 0.6 to 1.2 V, depending on the layer, so only the mean of many is a prediction. A state's shares are as the DFT code divides it among the atoms, and another division would give other shares.", "zero_of_the_shifts": "The blank only adds HfO₂ to HfO₂, which should shift nothing, yet its vacuum step lies 0.26 ± 0.05 V from that of the stack with no layer, for an unknown cause. So the zero of these shifts is unsure by about that much, and those from the blank were mostly more negative than the measured ones.", "threshold_shift_of_all_cells_V": {"mean": -1.394, "standard_error": 0.114, "cells": 125, "mean_from_the_stack_with_no_layer": -1.127}, "r2SCAN": {"vacuum_step_hafnia_less_silica_eV": 0.317, "slab_gap_eV": 3.721, "highest_filled_state_shares": {"O": 0.95, "Si": 0.0, "Hf": 0.05, "Ga": 0.0, "Rb": 0.0}, "lowest_empty_state_shares": {"O": 0.61, "Si": 0.18, "Hf": 0.01, "Ga": 0.0, "Rb": 0.19}, "threshold_shift_V": -2.213, "largest_force_left_eV_per_angstrom": 0.094, "dopants": {"Ga": {"effective_coordination_number": 4.77, "oxygen_bond_angstrom": 1.924, "share_of_its_oxygens_on_Si": 0.33, "share_of_its_oxygens_on_Hf": 0.67}, "Rb": {"effective_coordination_number": 5.02, "oxygen_bond_angstrom": 2.842, "share_of_its_oxygens_on_Si": 0.71, "share_of_its_oxygens_on_Hf": 0.39}}, "Si_O_Si_bridges": 44, "oxygens_on_one_Si": 8, "O_O_bonds": 0}, "structure_from_the_learned_potentials": {"cell_angstrom": [10.5, 10.5, 29.0], "elements": "O O O O Si Si O Si Si Si Si O O Si O O O O Si O O O Si O O O Si Si O Si Si Si Si O O O O Si O O O Si O Si O O O O Si O O O O O O Si Si O Si O O O O O Si O O O O Si O O Hf O O O O O O O O O O O O O O Hf O Hf O Hf O O Hf O O O O O Hf Hf O Hf O O O O O Hf O Hf Hf Hf O Hf O Hf O Hf O O O O O O Hf Hf Hf O Hf O O O Hf Hf Hf O O O O Hf Hf O Ga O O Rb Rb O O Rb Rb Rb O Ga O Rb", "tags": "11100110101111110100100100100100010101110111101110000011010011101010010111211112112221122211221212112121222222211222121212121112221211212112111211111111111111", "positions_angstrom": [[1.106, 3.275, 13.878], [9.686, 7.854, 14.674], [7.73, 6.629, 13.227], [1.158, 9.436, 7.178], [10.282, 9.322, 7.985], [6.825, 5.534, 12.409], [3.519, 9.789, 12.209], [3.871, 9.848, 6.493], [0.971, 2.806, 12.325], [7.702, 5.45, 6.444], [3.878, 0.199, 9.308], [1.149, 6.138, 10.697], [1.592, 3.659, 11.043], [0.599, 2.468, 15.288], [4.77, 7.619, 11.01], [9.899, 2.516, 11.958], [6.388, 6.367, 6.245], [2.086, 1.567, 12.417], [8.786, 3.986, 8.837], [4.925, 8.612, 6.323], [10.276, 4.438, 9.221], [4.45, 1.598, 8.814], [5.206, 7.167, 7.006], [8.664, 9.984, 11.674], [5.641, 7.363, 8.571], [8.546, 9.056, 5.405], [0.685, 6.752, 12.156], [4.771, 2.083, 7.301], [7.656, 3.997, 5.71], [1.211, 4.794, 9.868], [1.164, 9.407, 5.567], [3.706, 4.853, 7.901], [9.131, 0.048, 5.808], [4.664, 5.146, 9.28], [3.899, 6.18, 6.965], [8.075, 3.326, 10.122], [9.299, 10.493, 7.437], [8.325, 2.894, 11.667], [6.149, 9.614, 12.442], [5.421, 5.215, 13.056], [9.624, 7.906, 7.524], [10.016, 9.282, 11.158], [10.002, 7.774, 11.629], [7.5, 0.101, 12.621], [5.065, 10.074, 10.173], [0.422, 7.996, 5.159], [2.523, 0.484, 10.112], [6.673, 5.927, 10.794], [5.427, 6.508, 9.935], [3.931, 3.467, 7.069], [6.352, 2.299, 7.169], [4.395, 0.877, 6.258], [0.125, 0.099, 5.101], [2.744, 9.601, 5.308], [9.795, 3.242, 15.847], [2.23, 0.15, 11.65], [9.46, 7.758, 5.888], [7.696, 0.267, 14.189], [7.792, 2.586, 6.515], [8.871, 6.288, 5.668], [7.773, 4.152, 12.506], [7.324, 1.627, 11.981], [8.704, 5.613, 15.421], [8.246, 1.367, 5.526], [4.898, 9.167, 11.502], [8.867, 2.793, 7.726], [10.25, 5.74, 13.097], [2.251, 5.004, 8.6], [7.91, 5.144, 8.05], [9.142, 6.453, 14.102], [3.472, 9.816, 8.081], [10.315, 9.447, 9.576], [1.87, 2.477, 18.51], [1.023, 9.026, 16.743], [1.463, 9.482, 23.896], [0.439, 2.56, 20.06], [8.845, 9.525, 20.159], [8.528, 4.364, 18.096], [0.893, 8.091, 19.201], [6.706, 5.984, 23.899], [10.456, 1.02, 14.967], [3.118, 4.31, 18.246], [1.778, 7.732, 22.079], [9.521, 9.487, 23.846], [9.517, 5.991, 23.854], [0.902, 0.551, 18.763], [0.63, 4.156, 18.173], [5.558, 0.734, 23.468], [4.308, 4.241, 21.886], [8.15, 5.987, 22.377], [5.995, 4.329, 18.082], [4.497, 0.58, 19.798], [4.308, 0.734, 21.881], [7.033, 4.236, 22.083], [7.096, 6.006, 18.582], [7.032, 0.735, 22.083], [0.597, 6.311, 16.826], [4.264, 5.994, 23.844], [3.205, 7.631, 18.132], [0.37, 5.877, 20.023], [5.562, 4.236, 23.471], [4.513, 4.232, 19.685], [7.032, 7.736, 22.086], [4.642, 7.729, 19.614], [1.781, 0.734, 22.079], [9.56, 0.736, 21.893], [9.52, 2.485, 23.848], [6.706, 9.486, 23.899], [1.778, 4.238, 22.073], [2.896, 9.483, 22.363], [4.265, 9.487, 23.836], [9.703, 0.866, 19.753], [2.079, 9.44, 18.299], [0.315, 0.734, 23.474], [9.559, 4.238, 21.894], [5.557, 7.735, 23.472], [1.821, 2.406, 16.348], [0.316, 4.234, 23.475], [8.824, 7.189, 17.988], [0.313, 7.733, 23.477], [8.921, 1.425, 18.002], [1.462, 5.98, 23.897], [8.339, 2.54, 20.206], [1.462, 2.488, 23.89], [3.102, 9.479, 20.226], [3.391, 0.665, 18.09], [7.232, 2.641, 18.325], [2.898, 5.985, 22.366], [8.148, 9.486, 22.375], [4.265, 2.486, 23.835], [9.795, 4.199, 19.8], [6.706, 2.485, 23.895], [6.874, 1.738, 16.583], [8.764, 9.504, 16.603], [8.15, 2.485, 22.374], [9.61, 7.654, 19.799], [2.897, 2.487, 22.361], [3.161, 2.501, 20.169], [3.159, 5.968, 20.217], [9.56, 7.732, 21.893], [5.677, 5.942, 20.061], [1.808, 6.043, 18.605], [8.681, 0.773, 15.998], [4.307, 7.734, 21.883], [9.972, 8.019, 16.543], [5.654, 2.266, 19.518], [1.927, 7.278, 12.928], [4.644, 3.129, 11.328], [6.625, 8.272, 15.454], [8.333, 5.97, 20.261], [5.907, 7.413, 17.998], [4.297, 1.323, 15.646], [2.793, 5.605, 14.772], [6.643, 4.007, 15.163], [5.624, 9.516, 19.673], [9.874, 4.872, 16.722], [0.806, 9.98, 11.859], [1.666, 9.413, 14.392]]}, "structure_after_r2SCAN": {"cell_angstrom": [10.5, 10.5, 29.0], "elements": "O O O O Si Si O Si Si Si Si O O Si O O O O Si O O O Si O O O Si Si O Si Si Si Si O O O O Si O O O Si O Si O O O O Si O O O O O O Si Si O Si O O O O O Si O O O O Si O O Hf O O O O O O O O O O O O O O Hf O Hf O Hf O O Hf O O O O O Hf Hf O Hf O O O O O Hf O Hf Hf Hf O Hf O Hf O Hf O O O O O O Hf Hf Hf O Hf O O O Hf Hf Hf O O O O Hf Hf O Ga O O Rb Rb O O Rb Rb Rb O Ga O Rb", "tags": "11100110101111110100100100100100010101110111101110000011010011101010010111211112112221122211221212112121222222211222121212121112221211212112111211111111111111", "positions_angstrom": [[1.075, 3.234, 13.858], [9.675, 7.666, 14.641], [7.691, 6.529, 13.218], [1.158, 9.436, 7.178], [10.282, 9.322, 7.985], [6.775, 5.47, 12.383], [3.495, 9.751, 12.192], [3.871, 9.848, 6.493], [0.92, 2.775, 12.308], [7.702, 5.45, 6.444], [3.874, 0.198, 9.311], [1.153, 6.13, 10.67], [1.536, 3.632, 11.026], [0.622, 2.341, 15.24], [4.738, 7.59, 10.984], [9.849, 2.47, 11.944], [6.388, 6.367, 6.245], [2.04, 1.54, 12.377], [8.786, 3.986, 8.837], [4.925, 8.612, 6.323], [10.276, 4.445, 9.185], [4.45, 1.598, 8.814], [5.206, 7.167, 7.006], [8.638, 9.921, 11.62], [5.641, 7.363, 8.571], [8.546, 9.056, 5.405], [0.658, 6.68, 12.146], [4.771, 2.083, 7.301], [7.656, 3.997, 5.71], [1.203, 4.781, 9.858], [1.164, 9.407, 5.567], [3.706, 4.853, 7.901], [9.131, 0.048, 5.808], [4.673, 5.131, 9.262], [3.899, 6.18, 6.965], [8.07, 3.327, 10.108], [9.299, 10.493, 7.437], [8.277, 2.838, 11.645], [6.127, 9.566, 12.418], [5.343, 5.183, 12.978], [9.624, 7.906, 7.524], [10.005, 9.23, 11.15], [9.993, 7.724, 11.618], [7.479, 0.048, 12.569], [5.052, 10.053, 10.165], [0.422, 7.996, 5.159], [2.512, 0.457, 10.105], [6.676, 5.911, 10.772], [5.423, 6.49, 9.928], [3.931, 3.467, 7.069], [6.352, 2.299, 7.169], [4.395, 0.877, 6.258], [0.125, 0.099, 5.101], [2.744, 9.601, 5.308], [9.804, 3.042, 15.861], [2.203, 0.115, 11.641], [9.46, 7.758, 5.888], [7.701, 0.228, 14.122], [7.792, 2.586, 6.515], [8.871, 6.288, 5.668], [7.672, 4.059, 12.498], [7.286, 1.554, 11.889], [8.695, 5.378, 15.335], [8.246, 1.367, 5.526], [4.874, 9.134, 11.486], [8.867, 2.793, 7.726], [10.195, 5.621, 12.989], [2.251, 5.004, 8.6], [7.91, 5.144, 8.05], [9.112, 6.282, 14.063], [3.472, 9.816, 8.081], [10.316, 9.419, 9.571], [1.874, 2.325, 18.47], [1.005, 8.88, 16.702], [1.478, 9.338, 23.84], [0.45, 2.414, 20.008], [8.861, 9.382, 20.106], [8.525, 4.238, 18.038], [0.895, 7.944, 19.156], [6.721, 5.839, 23.842], [10.492, 0.908, 14.843], [3.126, 4.167, 18.181], [1.793, 7.587, 22.023], [9.536, 9.342, 23.79], [9.532, 5.847, 23.797], [0.894, 0.403, 18.716], [0.63, 4.004, 18.124], [5.573, 0.59, 23.411], [4.323, 4.097, 21.83], [8.165, 5.843, 22.32], [5.99, 4.198, 18.051], [4.505, 0.43, 19.748], [4.323, 0.59, 21.825], [7.049, 4.092, 22.027], [7.086, 5.876, 18.539], [7.048, 0.591, 22.026], [0.57, 6.157, 16.78], [4.279, 5.85, 23.788], [3.193, 7.487, 18.062], [0.374, 5.736, 19.973], [5.577, 4.091, 23.414], [4.51, 4.097, 19.628], [7.047, 7.592, 22.029], [4.634, 7.593, 19.552], [1.796, 0.59, 22.023], [9.575, 0.591, 21.836], [9.535, 2.341, 23.791], [6.722, 9.342, 23.842], [1.794, 4.094, 22.017], [2.911, 9.339, 22.306], [4.28, 9.342, 23.78], [9.699, 0.724, 19.704], [2.072, 9.298, 18.253], [0.33, 0.589, 23.418], [9.574, 4.094, 21.838], [5.573, 7.591, 23.415], [1.862, 2.275, 16.272], [0.331, 4.09, 23.418], [8.806, 7.09, 17.922], [0.328, 7.588, 23.421], [8.901, 1.264, 17.952], [1.477, 5.836, 23.841], [8.348, 2.406, 20.142], [1.478, 2.343, 23.834], [3.114, 9.326, 20.158], [3.389, 0.515, 18.033], [7.24, 2.508, 18.27], [2.914, 5.841, 22.309], [8.163, 9.341, 22.319], [4.28, 2.342, 23.779], [9.804, 4.056, 19.757], [6.722, 2.341, 23.838], [6.903, 1.697, 16.479], [8.771, 9.42, 16.467], [8.165, 2.341, 22.317], [9.61, 7.516, 19.752], [2.912, 2.343, 22.304], [3.172, 2.364, 20.102], [3.167, 5.822, 20.146], [9.576, 7.588, 21.836], [5.684, 5.824, 20.015], [1.799, 5.916, 18.565], [8.712, 0.712, 15.929], [4.322, 7.59, 21.827], [9.947, 7.896, 16.506], [5.659, 2.104, 19.434], [1.899, 7.156, 12.953], [4.58, 3.088, 11.37], [6.63, 8.199, 15.43], [8.345, 5.832, 20.2], [5.881, 7.248, 17.907], [4.367, 1.11, 15.635], [2.738, 5.539, 14.876], [6.415, 4.041, 15.217], [5.632, 9.37, 19.592], [9.864, 4.711, 16.686], [0.792, 9.927, 11.847], [1.654, 9.31, 14.378]]}, "run_times": ["melt and quench of 2 cells with the learned potential PET-MAD, 64 runs (158 atoms): 2,617 to 5,335 s each on 4 vCPUs (AMD EPYC, Intel Xeon).", "r²SCAN relaxation, 125 runs (158 atoms): 124 to 1,173 s each on 16 vCPUs (AMD EPYC, Intel Xeon).", "HSE06 single point, 4 runs (158 atoms): 615 to 832 s each on 16 vCPUs (Intel Xeon)."]}